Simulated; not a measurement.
{"formula": "Ba6SbB3S12", "space_group": "P2_1/c", "property": "relaxed structure and ground state", "method": {"name": "optB86b-vdW", "program": "VASP 6.6.1", "in_general": "The crystal is relaxed with density functional theory in VASP, a plane-wave PAW code, using optB86b-vdW, a nonlocal van der Waals functional, with spin. DFT starts from a learned potential's guess (PET-MAD or PET-OMat) where that lies near the starting structure, and from the starting structure too where the guess goes far. A few collinear magnetic orders are tried wherever a moment survives, and the relaxation keeps the starting symmetry unless such an order lowers it. All this is at 0 K, for perfectly ordered crystals, without zero-point energy, spin–orbit coupling or a Hubbard U. VASP gives the energies, forces and stresses, and our own optimiser moves the atoms and the cell, with the stress corrected for the finite cutoff."}, "structure": {"cell": {"a": 12.857, "b": 21.034, "c": 8.34, "beta": 101.52}, "sites": [["Ba", "4e", 0.0129, 0.1587, 0.3721], ["Ba", "4e", 0.1089, 0.6319, 0.659], ["Ba", "4e", 0.2646, 0.0827, 0.0613], ["Ba", "4e", 0.2702, 0.0132, 0.5516], ["Ba", "4e", 0.3671, 0.6377, 0.4058], ["Ba", "4e", 0.4842, 0.667, 0.9717], ["Sb", "4e", 0.2615, 0.2505, 0.2379], ["B", "4e", 0.0573, 0.006, 0.7693], ["B", "4e", 0.2347, 0.72, 0.0286], ["B", "4e", 0.471, 0.532, 0.7336], ["S", "4e", 0.079, 0.0194, 0.2399], ["S", "4e", 0.0936, 0.086, 0.7111], ["S", "4e", 0.1122, 0.2049, 0.0346], ["S", "4e", 0.1301, 0.7385, 0.3927], ["S", "4e", 0.1666, 0.5479, 0.3492], ["S", "4e", 0.2288, 0.6337, 0.0331], ["S", "4e", 0.2644, 0.1539, 0.4203], ["S", "4e", 0.3351, 0.557, 0.7318], ["S", "4e", 0.3442, 0.7395, 0.6624], ["S", "4e", 0.4107, 0.2061, 0.1244], ["S", "4e", 0.4342, 0.4101, 0.3156], ["S", "4e", 0.4939, 0.5495, 0.205]], "relaxed_in": "optB86b-vdW", "starting_structure": "a measured one from the Crystallography Open Database", "before_relaxation": {"space_group": "P2_1/c", "cell": {"a": 12.925, "b": 21.139, "c": 8.419, "beta": 101.74}, "sites": [["Ba", "4e", 0.0126, 0.159, 0.3737], ["Ba", "4e", 0.1091, 0.6313, 0.6559], ["Ba", "4e", 0.2638, 0.0829, 0.0563], ["Ba", "4e", 0.2687, 0.0124, 0.5466], ["Ba", "4e", 0.3694, 0.6373, 0.403], ["Ba", "4e", 0.4865, 0.667, 0.9672], ["Sb", "4e", 0.2602, 0.2471, 0.2368], ["B", "4e", 0.0562, 0.0051, 0.7679], ["B", "4e", 0.2359, 0.7206, 0.0245], ["B", "4e", 0.4715, 0.5309, 0.734], ["S", "4e", 0.0785, 0.0196, 0.2357], ["S", "4e", 0.0914, 0.0843, 0.7092], ["S", "4e", 0.1116, 0.2049, 0.0375], ["S", "4e", 0.1332, 0.7378, 0.3924], ["S", "4e", 0.1647, 0.5492, 0.3426], ["S", "4e", 0.2311, 0.6351, 0.0287], ["S", "4e", 0.2633, 0.1532, 0.4149], ["S", "4e", 0.3364, 0.5559, 0.7263], ["S", "4e", 0.3461, 0.7396, 0.6566], ["S", "4e", 0.4083, 0.2063, 0.1268], ["S", "4e", 0.4335, 0.4127, 0.3144], ["S", "4e", 0.4939, 0.5497, 0.2012]]}}, "values": {"volume_Å3_per_atom": 25.11, "density_g_per_cm3": 4.1, "formation_energy_eV_per_atom": -1.526, "band_gap_eV": 2.49, "least_direct_gap_eV": 2.5, "magnetic_order": "none"}, "measured": ["The calculation began from the structure of COD 4342932 (Li et al., Inorganic Chemistry, 2015, doi:10.1021/acs.inorgchem.5b00189)."], "notes_on_the_results": {"notes": ["Relaxed Ba₆SbB₃S₁₂: space group P2_1/c, 88 atoms in the primitive cell, 25.11 Å³ per atom, 4.10 g/cm³", "Neighbours: Ba1 has 9 S at 3.07 to 3.65 Å. Ba2 has 9 S (8 at 3.16 to 3.35 and 1 at 3.77 Å) [1 more S at 4.39 Å]. Ba3 and Ba6 have 9 S at 3.13 to 3.49 Å. Ba4 has 8 S at 3.13 to 3.30 Å. Ba5 has 9 S at 3.08 to 3.70 Å. Sb has 4 S (3 at 2.48 to 2.53 and 1 at 3.33 Å) [SbS₃ trigonal pyramid; 2 more S at 3.53 to 3.55 Å]. B1, B2 and B3 have 3 S at 1.80 to 1.84 Å. S1, S2, S11 and S12 have 1 B at 1.82 to 1.84 Å and 4 Ba at 3.13 to 3.39 Å. S3 and S10 have 1 Sb at 2.48 to 2.49 Å and 4 Ba at 3.17 to 3.47 Å. S4, S5, S6 and S8 have 1 B at 1.80 to 1.83 Å and 5 Ba at 3.07 to 3.70 Å. S7 has 2 Sb at 2.53 and 3.33 Å and 4 Ba at 3.15 to 3.35 Å. S9 has 1 B at 1.82 Å and 5 Ba (4 at 3.08 to 3.28 and 1 at 3.77 Å). The shortest Ba–B distance is 3.45 Å and Ba–Sb 3.83 Å.", "Formation energy: −1.526 eV per atom, from bcc Ba (space group Im-3m), rhombohedral Sb (space group R-3m), α-rhombohedral B (space group R-3m) and orthorhombic S₈ (space group Fddd).", "Magnetism: no moments survive from a start with parallel spins.", "Band gap (optB86b-vdW): 2.49 eV, indirect, from a point near k = (0.2, 0, −0.37) to a point near k = (0.13, 0, −0.12). At their nearest, the two edges' k-points lie 0.19 Å⁻¹ apart. The least direct gap is 2.50 eV, at a point near k = (0.15, 0, −0.15). Here k is in the reciprocal axes of the conventional cell."]}, "run_times": {"this_calculation": ["The learned potential PET-MAD, first guess at the structure, which DFT may not use (88 atoms): 20 s on 4 vCPUs (AMD EPYC).", "VASP, optB86b-vdW single point, 2 runs (88 atoms): 26 min (4 k-points, spin-polarised, light settings) and 33 min (12 k-points) on 32 vCPUs.", "The learned potential PET-OMat, finite-difference Hessian to precondition DFT's relaxation (88 atoms): 48 s on 4 vCPUs (AMD EPYC).", "VASP, optB86b-vdW relaxation (88 atoms, 4 k-points, 5 steps): 79 min on 32 vCPUs (Intel Xeon).", "VASP, optB86b-vdW single point with band energies (88 atoms, 6 k-points, bands at 105 k-points): 6.1 h on 32 vCPUs (AMD EPYC).", "Together these used 270 vCPU-hours."]}}